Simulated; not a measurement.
{"formula": "Ba8Rh2Au3", "space_group": "C2/m", "property": "Bader charges", "method": {"name": "r²SCAN, with Bader's analysis of the density", "program": "our DFT code", "known_error": "In our tests on over 100 crystals, our DFT code's and VASP's mean charges of an element differed by 0.01 e in the median, and by about 0.3 e at most, in perchlorates, where our DFT code's match a calculation with all the electrons."}, "notes": ["Sites are numbered by element in the order of the structure's list, and are given only where an element's atoms differ by 0.05 e or more.", "A Bader charge is not an oxidation state: in a salt it's usually smaller, and in an alloy it also counts how the atoms share the space.", "Our own script averages the atoms' charges, and gives any maximum of the density on a bond between two like atoms of a non-metal or metalloid to those atoms.", "The values leave out spin–orbit coupling."], "caution": "Some of these results are doubtful; see the notes after them.", "values": {"mean_charges_e": null}, "structure": {"cell": {"a": 16.061, "b": 9.229, "c": 7.892, "beta": 108.74}, "sites": [["Ba", "4i", 0.127, 0, 0.7372], ["Ba", "4i", 0.366, 0, 0.2773], ["Ba", "8j", 0.1367, 0.2433, 0.271], ["Rh", "4i", 0.2523, 0, 0.5005], ["Au", "2a", 0, 0, 0], ["Au", "4h", 0, 0.2505, 0.5]], "relaxed_in": "r²SCAN", "starting_structure": "a calculated one from the Alexandria database"}, "ground_state": {"method": "r²SCAN", "program": "our DFT code", "energy_above_hull_meV_per_atom": 29, "magnetic_order": "ferromagnetic", "kind_of_order_is_decided_in_this_method": false}, "notes_on_the_results": {"notes": ["A run for this analysis departs from the ground state's: a moment differs by 0.40 μB. So one of the two isn't converged, or they are in different states. For that reason its figures, which follow, don't count as the crystal's values.", "Bader charges, in e, as each element's mean: Ba +0.96, Rh −1.79 and Au −1.31.", "The density has maxima away from the nuclei, whose 0.21 electrons per formula unit belong to no atom.", "Where an element's atoms differ, their charges by site are: Ba1 +0.98, Ba2 +0.84, Ba3 +1.02, Au1 −1.27 and Au2 −1.33.", "The atoms' regions have mean volumes, in Å³, of: Ba 40.6, Rh 42.6 and Au 45.2.", "The remaining notes are on the crystal's structure and ground state.", "The magnetic order is undecided, since no order with opposed spins was tried. DFT often gives a metal weak moments that the real one lacks, so this one's may not be real."]}, "run_times": {"this_property": ["Our DFT code, r²SCAN single point with Bader charges (13 atoms, 189 k-points, spin-polarised): 1.8 min on 16 vCPUs (Intel Xeon)."]}}